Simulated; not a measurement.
{"material": "amorphous SiO₂/largely crystalline HfO₂ with an oxide layer of 50% Ag and 50% Ge", "family": "dipole layers between amorphous silica and largely crystalline hafnia", "design": {"dopant": "Ag", "codopant": "Ge", "share": 50}, "added_cations_1e14_per_cm2": {"Ag": 3.63, "Ge": 3.63}, "method": "Learned potentials made this structure. NEP89 quenched the two films, and PET-MAD relaxed them, and then, with every mass set to 25 u, melted the middle of the stack at 5000 K, held it at 3200 K for 4.5 ps, cooled it to 1400 K in 9 ps and then to 100 K, and relaxed it. r²SCAN at 500 eV (PAW, Γ point, dipole correction) then relaxed it for up to 12 steps, towards 0.12 eV/Å. Atoms tagged 0 stayed where the potentials put them, and those tagged 2 moved as one body. The undoped stacks' and crystalline oxides' values were calculated beforehand in the DFT code, with the same PAW files. A threshold shift is the vacuum step of a blank, which is the same stack with a layer of HfO₂, less this stack's.", "check_against_measurements": "This method missed its check: for six elements, differences between mean shifts were 0.32 V off, where 0.25 was allowed and predicting no change gives 0.44. That supports a large change's direction, and not its size. The other quantities are unchecked. No measured shift was compared for Ag. No measured shift was compared for Ge.", "limits": "There is no silicon channel, gate metal or fixed charge, and the layer was put at the interface by hand. The potentials have no explicit long-range electrostatics. PET-MAD's energies favour large dipoles more than r²SCAN's do, so it probably exaggerates differences between layers. The slab's free faces can set its gap. The melt's height is fixed by an assumed volume for each oxide, which the added thickness mostly repeats.", "note": "This is one small glass. Its step scatters from glass to glass by 0.6 to 1.2 V, depending on the layer, so only the mean of many is a prediction. A state's shares are as the DFT code divides it among the atoms, and another division would give other shares.", "zero_of_the_shifts": "The blank only adds HfO₂ to HfO₂, which should shift nothing, yet its vacuum step lies 0.26 ± 0.05 V from that of the stack with no layer, for an unknown cause. So the zero of these shifts is unsure by about that much, and those from the blank were mostly more negative than the measured ones.", "threshold_shift_of_all_cells_V": {"mean": -0.768, "standard_error": 0.079, "cells": 123, "mean_from_the_stack_with_no_layer": -0.512}, "left_out_of_the_mean_because": "the gap was under 0.2 eV", "r2SCAN": {"vacuum_step_hafnia_less_silica_eV": -2.055, "slab_gap_eV": 0.184, "highest_filled_state_shares": {"O": 0.47, "Si": 0.02, "Hf": 0.01, "Ge": 0.05, "Ag": 0.46}, "lowest_empty_state_shares": {"O": 0.6, "Si": 0.0, "Hf": 0.04, "Ge": 0.01, "Ag": 0.36}, "threshold_shift_V": 1.0, "largest_force_left_eV_per_angstrom": 0.096, "dopants": {"Ag": {"effective_coordination_number": 3.21, "oxygen_bond_angstrom": 2.268, "share_of_its_oxygens_on_Si": 0.31, "share_of_its_oxygens_on_Hf": 0.62}, "Ge": {"effective_coordination_number": 3.78, "oxygen_bond_angstrom": 1.81, "share_of_its_oxygens_on_Si": 0.0, "share_of_its_oxygens_on_Hf": 0.85}}, "Si_O_Si_bridges": 46, "oxygens_on_one_Si": 4, "O_O_bonds": 0}, "structure_from_the_learned_potentials": {"cell_angstrom": [10.5, 10.5, 29.0], "elements": "O Si O O O Si Si Si Si O O Si O O Si O O Si O O O Si O O O O O Si Si Si O O O O O Si O Si O Si O O O Si Si O O O Si Si O O Si O Si O O O O O O Si O O Si O O O O O O Si Hf O O Hf O Hf O Hf O O Hf O Hf O O O O O Hf Hf Hf O O Hf O O O Hf O Hf O Hf O O O O Hf Hf Hf Hf O Hf O O O Hf O O O O O Hf O Hf O O O O Hf O O O O Hf O O O O O Hf O O O Ge Ag Ge Ag Ge Ag O O O O O O Ge O O O Ag", "tags": "000101101000011110101101111000110100010111000001100111101000011001010111222211211122221111112221221122221111221112222112212122111112211121222211111111111111111111", "positions_angstrom": [[9.705, 2.914, 5.291], [5.353, 4.503, 6.702], [2.316, 9.972, 5.816], [6.135, 3.678, 10.602], [0.91, 6.389, 7.632], [8.987, 6.058, 11.916], [5.89, 0.075, 11.483], [0.956, 6.766, 6.032], [1.392, 7.064, 11.662], [6.154, 0.969, 7.897], [7.594, 1.298, 5.729], [10.492, 2.656, 8.441], [0.578, 3.699, 7.346], [6.04, 9.346, 12.501], [4.879, 2.669, 10.91], [1.447, 7.245, 10.04], [1.552, 10.226, 10.574], [9.18, 1.547, 6.068], [5.141, 10.061, 10.116], [6.654, 5.392, 6.323], [1.13, 3.57, 11.645], [1.885, 10.039, 12.174], [1.204, 1.643, 8.819], [0.684, 0.114, 13.2], [8.933, 6.434, 10.332], [4.852, 6.468, 14.023], [9.154, 4.446, 12.047], [7.882, 5.614, 7.328], [3.874, 9.891, 6.352], [2.011, 6.292, 8.817], [10.428, 6.737, 12.35], [6.352, 6.3, 9.93], [5.508, 2.968, 6.185], [2.384, 5.83, 11.992], [10.183, 0.298, 5.718], [0.75, 9.684, 6.281], [4.953, 0.424, 5.65], [7.706, 7.168, 9.587], [9.308, 1.839, 7.666], [2.385, 4.444, 11.145], [9.639, 0.05, 9.595], [3.704, 3.608, 11.468], [0.666, 5.363, 5.209], [6.073, 1.426, 6.332], [3.725, 6.947, 6.515], [9.153, 5.271, 6.483], [5.13, 4.514, 8.323], [2.248, 4.852, 9.553], [10.064, 3.304, 11.359], [10.303, 4.247, 6.025], [4.221, 5.457, 6.057], [9.877, 3.337, 9.754], [0.726, 0.118, 9.246], [7.345, 0.566, 10.875], [6.308, 4.739, 9.419], [3.804, 10.355, 7.916], [9.698, 1.86, 11.932], [2.442, 7.147, 5.579], [4.506, 8.368, 6.278], [0.769, 9.697, 7.914], [0.193, 8.203, 5.815], [8.49, 9.992, 10.556], [5.336, 1.537, 11.965], [7.91, 7.113, 7.978], [4.909, 0.551, 8.866], [1.82, 8.406, 12.427], [7.689, 4.542, 8.549], [4.398, 1.949, 9.533], [3.37, 6.848, 8.111], [3.228, 0.145, 12.702], [7.704, 8.708, 9.985], [9.647, 0.529, 12.841], [1.102, 6.535, 23.352], [1.094, 2.532, 21.784], [1.102, 5.058, 21.968], [4.6, 1.281, 23.365], [8.124, 9.009, 18.256], [6.379, 10.174, 18.547], [2.852, 5.384, 23.784], [1.018, 2.268, 19.614], [4.487, 6.036, 18.194], [6.571, 1.236, 19.764], [6.35, 3.944, 22.258], [6.352, 0.132, 23.791], [1.099, 1.277, 23.364], [8.098, 10.311, 21.97], [2.836, 1.218, 20.048], [2.893, 3.672, 20.125], [9.544, 1.222, 19.169], [1.303, 6.043, 17.764], [6.332, 7.76, 13.673], [4.654, 2.304, 19.696], [8.101, 6.533, 23.355], [4.597, 7.781, 21.777], [1.1, 10.313, 21.963], [6.308, 4.971, 18.194], [2.849, 2.574, 23.739], [8.095, 2.534, 21.779], [8.614, 0.765, 14.027], [10.012, 9.974, 18.264], [6.353, 7.824, 23.732], [8.1, 1.282, 23.363], [4.601, 10.309, 21.976], [2.85, 3.942, 22.263], [3.264, 7.348, 16.071], [5.104, 8.571, 17.956], [4.633, 3.503, 18.135], [5.504, 8.995, 15.212], [6.35, 9.196, 22.26], [9.849, 9.198, 22.249], [8.024, 10.12, 15.513], [2.896, 4.715, 18.288], [4.534, 0.608, 18.453], [4.601, 6.528, 23.36], [2.844, 7.826, 23.73], [9.843, 2.578, 23.741], [8.096, 7.784, 21.77], [1.012, 7.336, 19.669], [1.279, 3.414, 18.081], [9.851, 5.389, 23.782], [4.6, 5.057, 21.969], [6.363, 6.374, 19.826], [9.851, 7.829, 23.72], [4.59, 7.405, 19.651], [4.597, 2.53, 21.779], [2.849, 9.195, 22.255], [7.965, 8.26, 14.759], [0.894, 8.428, 17.893], [9.832, 6.384, 19.852], [1.272, 0.538, 18.368], [8.115, 7.444, 19.62], [9.852, 0.134, 23.78], [6.351, 5.382, 23.783], [9.998, 8.947, 20.097], [2.762, 6.358, 19.895], [8.116, 2.606, 19.632], [2.846, 0.132, 23.783], [6.318, 3.737, 20.145], [8.1, 5.061, 21.967], [1.103, 7.783, 21.766], [6.347, 2.575, 23.734], [9.848, 3.946, 22.263], [6.958, 0.512, 16.85], [9.879, 3.548, 20.202], [7.99, 6.212, 17.971], [1.347, 7.301, 16.516], [2.956, 0.232, 14.793], [4.284, 8.776, 16.407], [8.859, 6.738, 16.096], [2.901, 10.428, 18.73], [9.812, 4.711, 17.949], [3.005, 9.91, 16.837], [7.798, 3.548, 17.95], [5.986, 5.416, 16.199], [3.132, 4.732, 16.113], [9.202, 9.692, 11.984], [6.298, 8.894, 20.186], [4.4, 5.734, 15.556], [9.784, 10.036, 16.283], [2.933, 8.978, 19.822], [7.705, 6.608, 12.68], [0.16, 8.129, 14.441]]}, "structure_after_r2SCAN": {"cell_angstrom": [10.5, 10.5, 29.0], "elements": "O Si O O O Si Si Si Si O O Si O O Si O O Si O O O Si O O O O O Si Si Si O O O O O Si O Si O Si O O O Si Si O O O Si Si O O Si O Si O O O O O O Si O O Si O O O O O O Si Hf O O Hf O Hf O Hf O O Hf O Hf O O O O O Hf Hf Hf O O Hf O O O Hf O Hf O Hf O O O O Hf Hf Hf Hf O Hf O O O Hf O O O O O Hf O Hf O O O O Hf O O O O Hf O O O O O Hf O O O Ge Ag Ge Ag Ge Ag O O O O O O Ge O O O Ag", "tags": "000101101000011110101101111000110100010111000001100111101000011001010111222211211122221111112221221122221111221112222112212122111112211121222211111111111111111111", "positions_angstrom": [[9.705, 2.914, 5.291], [5.353, 4.503, 6.702], [2.316, 9.972, 5.816], [6.144, 3.706, 10.597], [0.91, 6.389, 7.632], [9.187, 6.105, 11.866], [5.979, 0.154, 11.453], [0.956, 6.766, 6.032], [1.561, 7.08, 11.643], [6.154, 0.969, 7.897], [7.594, 1.298, 5.729], [10.492, 2.656, 8.441], [0.578, 3.699, 7.346], [6.235, 9.53, 12.573], [4.91, 2.686, 10.89], [1.52, 7.28, 10.032], [1.763, 10.243, 10.532], [9.18, 1.547, 6.068], [5.178, 10.081, 10.14], [6.654, 5.392, 6.323], [1.155, 3.665, 11.675], [2.079, 10.045, 12.131], [1.204, 1.643, 8.819], [0.843, 0.117, 13.081], [9.044, 6.444, 10.286], [5.767, 6.939, 14.424], [9.185, 4.491, 12.039], [7.882, 5.614, 7.328], [3.874, 9.891, 6.352], [2.011, 6.292, 8.817], [10.636, 6.693, 12.312], [6.423, 6.306, 9.965], [5.508, 2.968, 6.185], [2.588, 5.866, 11.949], [10.183, 0.298, 5.718], [0.75, 9.684, 6.281], [4.953, 0.424, 5.65], [7.773, 7.171, 9.595], [9.308, 1.839, 7.666], [2.44, 4.465, 11.133], [9.778, 0.016, 9.726], [3.713, 3.576, 11.469], [0.666, 5.363, 5.209], [6.073, 1.426, 6.332], [3.725, 6.947, 6.515], [9.153, 5.271, 6.483], [5.13, 4.514, 8.323], [2.244, 4.85, 9.548], [10.106, 3.355, 11.351], [10.303, 4.247, 6.025], [4.221, 5.457, 6.057], [9.909, 3.367, 9.752], [0.826, 0.107, 9.253], [7.398, 0.632, 10.761], [6.317, 4.76, 9.413], [3.804, 10.355, 7.916], [9.765, 1.9, 11.916], [2.442, 7.147, 5.579], [4.506, 8.368, 6.278], [0.769, 9.697, 7.914], [0.193, 8.203, 5.815], [8.539, 10.024, 10.593], [5.412, 1.59, 11.959], [7.91, 7.113, 7.978], [4.909, 0.551, 8.866], [2.007, 8.418, 12.412], [7.689, 4.542, 8.549], [4.399, 1.946, 9.538], [3.37, 6.848, 8.111], [3.408, 0.109, 12.747], [7.796, 8.7, 10.055], [9.816, 0.596, 12.842], [2.292, 7.018, 23.647], [2.284, 3.016, 22.079], [2.292, 5.541, 22.263], [5.79, 1.764, 23.659], [9.267, 9.426, 18.538], [7.531, 10.643, 18.863], [4.042, 5.867, 24.079], [2.139, 2.725, 19.93], [5.684, 6.477, 18.554], [7.724, 1.715, 20.069], [7.54, 4.427, 22.553], [7.542, 0.615, 24.086], [2.288, 1.76, 23.659], [9.288, 10.794, 22.265], [3.96, 1.695, 20.307], [4.038, 4.138, 20.371], [10.693, 1.667, 19.439], [2.289, 6.516, 18.07], [7.12, 8.213, 13.737], [5.795, 2.754, 19.998], [9.29, 7.016, 23.65], [5.787, 8.264, 22.072], [2.29, 10.796, 22.258], [7.465, 5.371, 18.542], [4.039, 3.057, 24.034], [9.285, 3.017, 22.074], [9.066, 0.947, 14.211], [11.142, 10.445, 18.419], [7.543, 8.307, 24.027], [9.289, 1.765, 23.658], [5.791, 10.792, 22.27], [4.04, 4.425, 22.558], [4.416, 7.811, 16.548], [6.258, 9.054, 18.242], [5.832, 3.984, 18.457], [6.678, 9.453, 15.531], [7.54, 9.679, 22.555], [11.039, 9.681, 22.544], [8.895, 10.363, 15.792], [4.025, 5.251, 18.622], [5.686, 1.067, 18.77], [5.791, 7.012, 23.654], [4.034, 8.31, 24.024], [11.032, 3.061, 24.035], [9.286, 8.267, 22.064], [2.178, 7.883, 19.967], [2.219, 4.017, 18.419], [11.041, 5.872, 24.077], [5.789, 5.54, 22.264], [7.636, 6.87, 19.973], [11.04, 8.312, 24.014], [5.79, 7.914, 19.942], [5.787, 3.013, 22.074], [4.039, 9.678, 22.55], [8.923, 8.601, 14.692], [2.055, 8.935, 18.146], [11.037, 6.867, 20.224], [2.4, 1.054, 18.59], [9.368, 7.953, 19.963], [11.041, 0.617, 24.075], [7.54, 5.865, 24.078], [11.149, 9.444, 20.346], [3.909, 6.868, 20.117], [9.312, 3.025, 19.991], [4.036, 0.615, 24.078], [7.526, 4.215, 20.401], [9.29, 5.544, 22.262], [2.292, 8.266, 22.061], [7.537, 3.058, 24.028], [11.038, 4.429, 22.558], [8.046, 0.948, 17.167], [11.05, 3.994, 20.522], [9.459, 6.586, 18.179], [2.415, 7.795, 16.723], [3.517, 0.176, 14.839], [5.414, 9.287, 16.701], [9.271, 7.197, 16.185], [4.026, 10.918, 18.96], [11.005, 5.266, 18.236], [4.16, 10.454, 17.038], [9.22, 4.12, 18.304], [7.135, 5.884, 16.555], [4.259, 5.192, 16.53], [9.111, 9.803, 12.113], [7.473, 9.34, 20.487], [5.505, 6.225, 15.976], [10.74, 10.425, 16.479], [4.095, 9.465, 20.065], [8.02, 6.817, 12.683], [1.039, 8.455, 14.727]]}, "run_times": ["melt and quench of 2 cells with the learned potential PET-MAD, 64 runs (162 atoms): 2,078 to 6,622 s each on 4 vCPUs (AMD EPYC, Intel Xeon).", "r²SCAN relaxation, 127 runs (162 atoms): 109 to 910 s each on 16 vCPUs (AMD EPYC, Intel Xeon).", "HSE06 single point, 3 runs (162 atoms): 580 to 706 s each on 16 vCPUs (AMD EPYC)."]}